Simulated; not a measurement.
{"formula": "SnVF4", "space_group": "Cmmm", "property": "refractive index and optical absorption", "method": {"name": "r²SCAN+U by independent particles, moved to HSE06's gap, without excitons, local fields, phonons or spin–orbit coupling", "program": "dft", "known_error": "We have no test on magnets, and in our tests on 54 other crystals with direct gaps over 1.2 eV, it missed the refractive index measured below the gap by 3% on average."}, "notes": ["In a magnet one shift for all transitions is crude, and those within an ion's own shell, which colour many such crystals, are missing.", "HSE06 can hold up moments and open a false gap in a compound that is really a metal, as many with one d electron or a mixed valence are.", "The onsets share the error of HSE06's gap. In our tests on 44 magnetic insulators of 3d metals, HSE06 missed the measured gap, mostly an edge of absorption, by 0.7 eV on average, and was usually too wide.", "Coordinates of k are in the reciprocal axes of the conventional cell.", "The remaining notes are on the crystal's structure and ground state.", "In our tests on five chlorides and bromides, the gap in r²SCAN with a U was up to 1.5 eV too narrow. We have tested no fluoride, whose gap may be several eV too narrow.", "r²SCAN+U can choose the wrong magnetic order, or give one to a crystal that really has none."], "caution": "The crystal's structure or ground state is in some doubt; see the notes after the results.", "values": {"refractive_index_at_long_wavelengths": 1.77, "electronic_permittivity": 3.15, "refractive_index_at_589_nm": 1.86, "refractive_index_at_589_nm_by_polarisation": {"along a": 1.81, "along b": 1.79, "along c": 1.96}, "birefringence_at_long_wavelengths": 0.104, "birefringence_at_589_nm": 0.174, "abbe_number": null, "onset_of_direct_absorption_at_1_per_μm_eV": 2.43, "onset_above_band_gap_eV": 0.39, "onset_of_direct_absorption_at_10_per_μm_eV": 4.06, "direct_absorption_at_589_nm_per_μm": 0, "efficiency_of_an_ideal_solar_cell_0.5_μm_thick_by_direct_absorption_percent": 11.7}, "structure": {"cell": {"a": 7.308, "b": 7.466, "c": 3.43}, "sites": [["Sn", "2a", 0, 0, 0], ["V", "2c", 0.5, 0, 0.5], ["F", "4g", 0.326, 0, 0], ["F", "4j", 0, 0.2231, 0.5]], "relaxed_in": "r²SCAN+U (U = 1 eV on V)", "starting_structure": "a calculated one from the Alexandria database"}, "ground_state": {"method": "r²SCAN+U", "program": "dft", "energy_above_hull_meV_per_atom": 158, "magnetic_order": "ferromagnetic", "kind_of_order_is_decided_in_this_method": false}, "notes_on_the_results": {"notes": ["Every transition is moved up by 0.82 eV, which makes the least direct gap 2.20 eV, as in HSE06. The band gap in HSE06 is 2.04 eV, and without phonons nothing is absorbed between the two.", "The transition across r²SCAN+U's least direct gap, at the zone-boundary point k = (0, 0, 0.5), is forbidden or nearly so: its Kane energy 2|p|²/m is under 0.01 eV. The first transition at that point whose mean Kane energy is 1 eV or more lies 1.79 eV higher.", "Some polarisation reaches 1 per μm at 2.30 eV, and at 2.77 eV all of them do, a spread of 0.46 eV. By axis, it is first reached at 2.58 eV along a, 2.77 eV along b and 2.30 eV along c.", "Up to 9 eV, the mean ε₂, smoothed by 0.1 eV, has peaks of 0.34 at 2.7 eV, 2.2 at 4.6 eV and 4.0 at 6.6 eV.", "The mean index rises by 0.0896 from 656 to 486 nm, for an Abbe number of 9.6, which doesn't count, since the crystal absorbs at or near those wavelengths.", "Sunlight (AM1.5G) offers 13.6 mA/cm² above the band gap of 2.04 eV, of which a film 500 nm thick on a mirror, with no reflection at its front, absorbs 7.4 by direct transitions. With only the radiative loss of a perfect absorber with that gap, a film's efficiency would be 11.7%.", "The remaining notes are on the crystal's structure and ground state.", "The magnetic order is undecided, since the lowest states are too close to rank with confidence.", "The gap depends on the order: in r²SCAN+U and on the same k-points, another state, with opposed spins and no net moment, has a gap that is 0.08 eV wider."]}, "run_times": {"this_property": ["HSE06 single point (6 atoms, 64 k-points, spin-polarised): 10 s on 16 vCPUs (AMD EPYC).", "r²SCAN+U single point with independent-particle optics (6 atoms, 512 k-points, 55 bands, k·p interpolation between the k-points, spin-polarised): 54 s on 4 vCPUs (AMD EPYC).", "r²SCAN+U single point with independent-particle optics (6 atoms, 512 k-points, 1 k-point for the optics, 14 empty bands, spin-polarised): 38 s on 4 vCPUs (AMD EPYC).", "Together these used 8.8 vCPU-minutes."]}}